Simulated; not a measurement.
{"formula": "BaPr2NiO5", "space_group": "Immm", "property": "lattice thermal conductivity", "of": {"temperature_K": 300}, "method": {"name": "the phonons' Boltzmann equation with three-phonon, four-phonon and isotope scattering but none by spins, and wave-like tunnelling between branches, on forces from r²SCAN+U", "program": "Our DFT code, phono3py 4.13 and FourPhonon 1.3, with our own scripts for the force constants", "known_error": "In our tests near 300 K, some in PBEsol, crystals that were too anharmonic for this method or had imaginary modes came out at 0.3 to 4 times the measured value."}, "notes": ["Wavevectors q are in the reciprocal axes of the conventional cell.", "Our tests of these vibrations against measurement had no crystal with a partly filled 4f shell in the core.", "The remaining notes are on the crystal's structure and ground state.", "Pr is calculated as trivalent, with its 4f electrons held in the core, so their moment and levels are left out. Its PAW file is pslibrary's, regenerated with an added f projector that was set by agreement with VASP.", "Pr's filled 4f level can really lie above the anions' bands, and narrow the gap greatly.", "In our tests on oxides of divalent Mn or Ni, the gap in r²SCAN with a U was mostly too narrow, by up to 1.8 eV.", "r²SCAN+U can choose the wrong magnetic order, or give one to a crystal that really has none."], "caution": "Some of these results are doubtful; see the notes after them.", "values": {"conductivity_W_per_m_K": null}, "structure": {"cell": {"a": 3.854, "b": 5.985, "c": 11.832}, "sites": [["Ba", "2a", 0, 0, 0], ["Pr", "4j", 0.5, 0, 0.2976], ["Ni", "2c", 0.5, 0.5, 0], ["O", "2d", 0.5, 0, 0.5], ["O", "8l", 0, 0.2418, 0.3571]], "relaxed_in": "r²SCAN+U (U = 2.4 eV on Ni)", "starting_structure": "a measured one from the Crystallography Open Database"}, "ground_state": {"method": "r²SCAN+U", "program": "our DFT code", "energy_above_hull_meV_per_atom": 0, "magnetic_order_without_4f_moments": "antiferromagnetic"}, "notes_on_the_results": {"notes": ["The conductivity isn't settled, since at 300 K the calculated widths of its phonons are on average 9.9% of their frequencies, and we trust this perturbation theory only up to 8%. Without four-phonon scattering, whose calculated rates are unsure once they are so high, the mean width would be 5.3%. The fitted force constants give no imaginary phonon.", "The solution itself came to 1.67 W/(m K), as a mean over directions. That and the figures below may be far off, and count as no values. In our tests, crystals that were too anharmonic mostly came out at 0.4 to 0.9 times their measured conductivities, but CuI at 4 times. The force constants were fitted to the forces in 66 randomly displaced supercells, with Born charges found by perturbation theory in our DFT code with PBEsol+U, on the crystal as relaxed in that, with a U of 6.2 eV on Ni.", "By direction, the solution came to 2.55 W/(m K) along a, 1.36 along b and 1.10 along c.", "The forces are those of the antiferromagnetic state that was calculated, at 0 K. Its spins then have less symmetry than the crystal, so the fit averages the force constants over their domains, and misses the harmonic forces by 0.7%. Heat that the spins carry is left out, and so is their scattering of phonons. That scattering would lower the lattice's part, above all where the spins are disordered. In our test at 300 K, MnF₂, MnO and MnTe, and NiO and Fe₂O₃ with a U, came out at 0.7 to 1.4 times their measured conductivities, but Cr₂O₃ at 3.4 times.", "The heat capacity is 2.34 MJ/(m³ K). In displacements as large as classical thermal motion's, the cubic forces are 15% of the harmonic ones. The strongest bonds set that figure, which says little of a loosely held atom. Over all the modes, most of which carry little heat, the phonons' widths are on average 9.9% of their frequencies, and would be 5.3% without four-phonon scattering. Four-phonon collisions make 24% of the scattering of those that carry the heat.", "Half of the heat is carried by phonons below 98 cm⁻¹, and nine tenths below 315, in a spectrum that reaches 705 and whose widest gap runs from 557 to 675. Half is carried by free paths of over 2.3 nm, in modes that hold 5.0% of the heat capacity. Half is carried by phonons that are faster than 2.5 km/s, and half by those that live longer than 1.0 ps. These medians follow whichever modes still carry the heat, so more scattering can raise them. Those figures are of the mean over directions. In the worst one, half of the heat is carried by modes that hold 1.6% of the heat capacity, and the carriers' velocities have a median component that way of 1.6 km/s, and their lifetimes a median of 1.1 ps. In the best, those are 2.4%, 2.5 km/s and 1.3 ps.", "By frequency, in steps of 50 cm⁻¹ from zero, the shares of the heat are 34, 16, 16, 8, 7, 7, 3, 3 and 3%, with 3% above 450. By branch, counted from the lowest at each wavevector, the first 6 carry 14, 21, 9, 4, 4 and 3%, and the other 21 together 45%.", "These are the 8 modes with the largest shares of the heat on this mesh of 1,170 wavevectors, each with its number of equivalent wavevectors, its frequency, speed and lifetime, and their joint share: branch 2 at q = (1/13, 0, 0), ×2, 22 cm⁻¹, 3.3 km/s, 68 ps, 6.6%; branch 2 at q = (1/13, 0, 1/5), ×4, 28 cm⁻¹, 3.0 km/s, 9.8 ps, 1.2%; branch 3 at q = (0, 1/9, 1/5), ×4, 28 cm⁻¹, 3.1 km/s, 7.9 ps, 1.1%; branch 2 at q = (0, 1/9, 0), ×2, 16 cm⁻¹, 2.5 km/s, 19 ps, 1.0%; branch 2 at q = (0, 0, 1/5), ×2, 14 cm⁻¹, 2.4 km/s, 19 ps, 0.8%; branch 2 at q = (2/13, 1/9, 1/5), ×8, 47 cm⁻¹, 2.6 km/s, 4.7 ps, 0.7%; branch 2 at q = (2/13, 1/9, 0), ×4, 46 cm⁻¹, 2.8 km/s, 8.0 ps, 0.7%; branch 2 at q = (1/13, 1/9, 1/5), ×8, 34 cm⁻¹, 2.6 km/s, 4.0 ps, 0.6%. The modes nearest Γ also stand for the longer waves that the mesh misses, so their shares, and those of the lowest frequencies, depend on the mesh. The four-phonon rates are sampled at random, so the lifetime and share of a mode that is scattered mostly that way can be far off.", "It would be 42% higher without four-phonon scattering, the same with one isotope of each element, and 3% lower by relaxation times, which treat every collision as resisting the flow. Tunnelling between modes gives 26% of it, or 0.43 W/(m K), which is left out of the shares of the heat above. Our own correction for the longest sound waves, which phono3py's mesh samples poorly, gives 5% of the conductivity. In grains of 100 nm, whose walls scatter every phonon, it is 1.55 W/(m K), or 93% as much. That includes 0.43 W/(m K) of tunnelling, which was calculated again with the walls' scattering added to the modes' widths. Of the heat in those grains, tunnelling aside, half is carried below 113 cm⁻¹ and nine tenths below 327, and the lowest three branches carry 39%. With tunnelling, the conductivity within such a grain is 2.28 W/(m K) along a, 1.32 along b and 1.05 along c. Tunnelling isn't calculated again for the mean values without four-phonon scattering and with one isotope of each element, but is held at 0.43 W/(m K).", "By the fitted force constants, the lowest optical mode at Γ is 15 cm⁻¹, moving the atoms mostly along a, with 75% of its kinetic energy on Ba and 17% on Pr; and the lowest mode of the waves that double the cell, at the zone-boundary point q = (0, 0, 1), is 4 cm⁻¹, moving the atoms mostly along a, with 99% of its kinetic energy on Ba. Under 40 cm⁻¹ the fit can be off by tens of cm⁻¹, and can hide a weak instability. A mode can be low because its atoms are heavy, so these shares needn't show which atom is held most loosely.", "At 300 K its phonons are strongly damped. Heat then also shifts their frequencies, which is left out, and can change the value by a third or more. The 4f levels of Pr, which scatter phonons and hold heat in a real crystal, are left out.", "In its harmonic spectrum, by frozen waves, a mode at Γ or on the zone's boundary is too soft, beside the calculation's noise, to be sure of its frequency or that it's real."]}, "run_times": {"this_property": ["Drawing of randomly displaced supercells: 2 s on 4 vCPUs (Intel Xeon).", "Our DFT code, r²SCAN+U single point, 66 runs (spin-polarised): from 11 s (54 atoms, 4 k-points) to 71 s (90 atoms, 2×2×2 k-mesh) on 16 vCPUs (AMD EPYC), summing to 24 min.", "Our DFT code, r²SCAN+U single point, 4 runs (54 atoms, 2 k-points, spin-polarised): 32 to 35 s each on 4 vCPUs (AMD EPYC), summing to 2.2 min.", "Our DFT code, PBEsol+U single point (18 atoms, 32 k-points, spin-polarised): 20 s on 4 vCPUs (AMD EPYC).", "Our DFT code, PBEsol+U single point (18 atoms, 160 k-points, spin-polarised): 21 s on 16 vCPUs (AMD EPYC).", "Our DFT code, PBEsol+U relaxation (18 atoms, 32 k-points, spin-polarised, 5 steps): 27 s on 16 vCPUs (AMD EPYC).", "Our DFT code, PBEsol+U single point with band energies, 3 runs (18 atoms, 160 k-points, spin-polarised): from 16 s (bands at 17 k-points) to 28 s (bands at 69 k-points) on 16 vCPUs (AMD EPYC), summing to 67 s.", "Our DFT code, PBEsol+U DFPT permittivity and Born charges with their ground state (18 atoms, 63 k-points, 192-point k-mesh for the field's response in a reduced basis, spin-polarised): 4.2 min on 16 vCPUs (AMD EPYC).", "phono3py and FourPhonon, phonon Boltzmann transport with three-phonon scattering and randomly sampled four-phonon processes, after a fit of force constants to given forces (9 atoms, 1,170 three-phonon q-points): 4.8 min on 16 vCPUs (AMD EPYC).", "Together these used 9.5 vCPU-hours."]}}